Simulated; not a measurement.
{"material": "amorphous SiO₂/largely crystalline HfO₂ with an oxide layer of 75% Hg and 25% Ta", "family": "dipole layers between amorphous silica and largely crystalline hafnia", "design": {"dopant": "Hg", "codopant": "Ta", "share": 25}, "added_cations_1e14_per_cm2": {"Hg": 5.44, "Ta": 1.81}, "method": "Learned potentials made this structure. NEP89 quenched the two films, and PET-MAD relaxed them, and then, with every mass set to 25 u, melted the middle of the stack at 5000 K, held it at 3200 K for 4.5 ps, cooled it to 1400 K in 9 ps and then to 100 K, and relaxed it. r²SCAN at 500 eV (PAW, Γ point, dipole correction) then relaxed it for up to 12 steps, towards 0.12 eV/Å. Atoms tagged 0 stayed where the potentials put them, and those tagged 2 moved as one body. The undoped stacks' and crystalline oxides' values were calculated beforehand in the DFT code, with the same PAW files. A threshold shift is the vacuum step of a blank, which is the same stack with a layer of HfO₂, less this stack's.", "check_against_measurements": "This method missed its check: for six elements, differences between mean shifts were 0.32 V off, where 0.25 was allowed and predicting no change gives 0.44. That supports a large change's direction, and not its size. The other quantities are unchecked. No measured shift was compared for Hg.", "limits": "There is no silicon channel, gate metal or fixed charge, and the layer was put at the interface by hand. The potentials have no explicit long-range electrostatics. PET-MAD's energies favour large dipoles more than r²SCAN's do, so it probably exaggerates differences between layers. The slab's free faces can set its gap. The melt's height is fixed by an assumed volume for each oxide, which the added thickness mostly repeats.", "note": "This is one small glass. Its step scatters from glass to glass by 0.6 to 1.2 V, depending on the layer, so only the mean of many is a prediction. A state's shares are as the DFT code divides it among the atoms, and another division would give other shares.", "zero_of_the_shifts": "The blank only adds HfO₂ to HfO₂, which should shift nothing, yet its vacuum step lies 0.26 ± 0.05 V from that of the stack with no layer, for an unknown cause. So the zero of these shifts is unsure by about that much, and those from the blank were mostly more negative than the measured ones.", "left_out_of_the_mean_because": "the gap was under 0.2 eV", "r2SCAN": {"vacuum_step_hafnia_less_silica_eV": -0.424, "slab_gap_eV": 0.039, "highest_filled_state_shares": {"O": 0.95, "Si": 0.0, "Hf": 0.04, "Hg": 0.01, "Ta": 0.0}, "lowest_empty_state_shares": {"O": 0.93, "Si": 0.0, "Hf": 0.02, "Hg": 0.05, "Ta": 0.0}, "threshold_shift_V": -1.961, "largest_force_left_eV_per_angstrom": 0.235, "dopants": {"Hg": {"effective_coordination_number": 2.62, "oxygen_bond_angstrom": 2.198, "share_of_its_oxygens_on_Si": 0.29, "share_of_its_oxygens_on_Hf": 0.79}, "Ta": {"effective_coordination_number": 5.29, "oxygen_bond_angstrom": 1.957, "share_of_its_oxygens_on_Si": 0.17, "share_of_its_oxygens_on_Hf": 0.92}}, "Si_O_Si_bridges": 43, "oxygens_on_one_Si": 10, "O_O_bonds": 0}, "structure_from_the_learned_potentials": {"cell_angstrom": [10.5, 10.5, 29.0], "elements": "O Si Si Si O O O Si O O O Si Si O Si O Si Si Si O Si O O Si O O O Si Si O O O O O Si O O Si O O Si O O O O Si O O Si O O O O Si O Si O O O Si Si O O Si O O O O O O O O Hf O O Hf O O O O Hf O O Hf Hf O Hf O O O Hf O Hf O O O O O Hf O Hf O O O Hf O O Hf O O Hf Hf O O Hf O O O O Hf Hf O O O O Hf O Hf O O Hf O O O Hf O O O Hf O Hf O O Hf O O O Hg O O Ta O O Hg O O O Hg Hg Hg Hg O Ta", "tags": "1110001111100100011011100101100111000101100000110010101100000111001000012121221112122112221111122121211122121111212222112211112222121122222211211111111111111111111", "positions_angstrom": [[9.219, 0.465, 12.766], [4.218, 4.511, 10.938], [5.322, 6.768, 9.497], [1.159, 3.825, 5.904], [6.919, 7.622, 5.92], [6.469, 1.469, 6.141], [10.362, 3.499, 12.613], [9.097, 0.739, 11.217], [0.753, 9.546, 14.984], [6.014, 10.147, 9.667], [3.033, 4.596, 12.039], [8.874, 3.632, 6.23], [10.361, 4.846, 8.405], [1.795, 0.836, 12.544], [3.841, 4.795, 5.708], [1.033, 4.197, 7.491], [7.846, 0.888, 6.819], [7.492, 9.767, 9.222], [4.53, 9.674, 9.896], [4.77, 3.497, 5.309], [6.909, 5.4, 11.579], [10.444, 0.832, 10.322], [2.678, 7.872, 15.397], [8.081, 8.376, 6.804], [1.217, 0.791, 8.141], [10.221, 5.436, 14.676], [1.856, 8.238, 7.322], [3.776, 6.724, 15.741], [0.749, 10.332, 9.384], [8.982, 2.022, 6.523], [10.392, 9.069, 8.774], [5.689, 4.312, 11.565], [8.347, 9.918, 10.572], [4.138, 5.765, 9.94], [2.26, 1.358, 7.038], [3.602, 4.779, 7.307], [3.718, 9.927, 8.531], [9.456, 3.634, 11.243], [2.317, 4.683, 5.116], [8.375, 4.814, 11.411], [2.485, 10.088, 11.828], [7.567, 8.204, 8.363], [1.594, 2.268, 5.889], [10.159, 4.002, 5.278], [4.715, 6.122, 5.386], [6.066, 3.047, 6.192], [6.657, 6.407, 10.328], [4.639, 8.093, 10.063], [0.318, 7.854, 7.797], [0.245, 6.421, 8.571], [1.754, 9.585, 10.44], [8.157, 9.908, 6.262], [2.512, 8.958, 12.996], [4.162, 3.597, 8.25], [8.577, 2.28, 10.997], [6.173, 5.817, 14.445], [7.372, 3.883, 5.668], [3.384, 2.216, 7.85], [7.768, 0.681, 8.404], [3.17, 9.232, 7.155], [5.41, 7.195, 6.396], [3.972, 3.353, 9.844], [10.308, 4.125, 9.885], [2.315, 9.288, 14.629], [5.585, 6.609, 7.911], [2.811, 0.039, 6.262], [3.98, 10.393, 11.228], [9.612, 7.793, 6.676], [8.996, 4.578, 7.552], [4.389, 8.449, 6.464], [5.712, 3.369, 7.764], [4.545, 6.902, 17.136], [4.148, 0.035, 23.456], [3.429, 10.36, 15.115], [5.62, 0.036, 22.071], [2.363, 0.064, 19.705], [2.855, 8.793, 23.828], [8.14, 7.035, 21.876], [7.32, 6.401, 15.438], [6.738, 8.961, 20.257], [0.575, 4.782, 18.63], [8.143, 3.536, 21.878], [4.849, 2.232, 16.132], [4.148, 3.536, 23.458], [6.732, 5.289, 22.362], [8.048, 2.174, 17.738], [8.943, 0.187, 14.707], [5.615, 7.037, 22.068], [0.049, 1.786, 23.879], [0.048, 8.787, 23.881], [5.283, 0.202, 15.796], [9.463, 5.926, 18.438], [7.854, 3.369, 19.484], [1.857, 3.132, 14.97], [1.904, 5.109, 20.192], [2.894, 0.037, 21.87], [5.296, 8.785, 23.884], [1.535, 8.784, 20.301], [9.4, 3.536, 23.459], [10.054, 1.735, 15.244], [1.481, 5.29, 22.357], [1.102, 0.056, 18.121], [3.035, 5.299, 15.818], [8.57, 9.905, 16.639], [1.485, 1.788, 22.355], [0.364, 7.039, 22.066], [2.076, 3.293, 18.068], [6.735, 1.786, 22.364], [6.083, 8.936, 15.42], [8.469, 3.751, 15.18], [5.714, 5.788, 18.388], [3.288, 3.497, 16.445], [5.62, 3.537, 22.072], [3.906, 9.206, 19.412], [1.484, 8.788, 22.354], [0.369, 0.038, 22.065], [0.046, 5.288, 23.881], [5.293, 5.287, 23.884], [5.773, 0.011, 17.662], [3.221, 3.274, 19.75], [9.398, 7.037, 23.458], [8.146, 0.03, 21.878], [9.456, 7.419, 16.346], [7.064, 1.11, 15.046], [4.47, 4.078, 18.214], [5.665, 10.496, 19.579], [2.892, 3.538, 21.874], [9.402, 0.034, 23.458], [8.106, 5.289, 23.832], [8.109, 1.788, 23.833], [8.947, 5.48, 16.446], [2.852, 5.292, 23.828], [1.641, 6.747, 18.229], [6.774, 1.746, 20.194], [6.733, 8.787, 22.361], [2.888, 7.046, 21.872], [0.367, 3.539, 22.066], [2.856, 1.789, 23.827], [4.145, 7.038, 23.457], [5.296, 1.786, 23.884], [2.9, 7.302, 19.68], [4.51, 6.242, 19.833], [8.106, 8.786, 23.834], [6.917, 2.944, 16.089], [8.436, 8.731, 14.303], [7.221, 4.482, 17.55], [1.694, 1.903, 20.29], [9.977, 7.575, 13.551], [6.824, 6.125, 12.989], [4.049, 1.399, 19.576], [7.672, 8.312, 16.238], [4.794, 6.665, 14.467], [9.803, 3.494, 19.501], [0.736, 8.489, 17.158], [6.893, 5.08, 20.094], [5.858, 4.317, 14.934], [7.068, 7.392, 17.84], [2.356, 2.706, 12.388], [9.902, 1.226, 17.9], [8.324, 7.319, 19.703], [1.393, 6.241, 12.441], [0.007, 4.143, 16.75], [10.499, 3.539, 14.741]]}, "structure_after_r2SCAN": {"cell_angstrom": [10.5, 10.5, 29.0], "elements": "O Si Si Si O O O Si O O O Si Si O Si O Si Si Si O Si O O Si O O O Si Si O O O O O Si O O Si O O Si O O O O Si O O Si O O O O Si O Si O O O Si Si O O Si O O O O O O O O Hf O O Hf O O O O Hf O O Hf Hf O Hf O O O Hf O Hf O O O O O Hf O Hf O O O Hf O O Hf O O Hf Hf O O Hf O O O O Hf Hf O O O O Hf O Hf O O Hf O O O Hf O O O Hf O Hf O O Hf O O O Hg O O Ta O O Hg O O O Hg Hg Hg Hg O Ta", "tags": "1110001111100100011011100101100111000101100000110010101100000111001000012121221112122112221111122121211122121111212222112211112222121122222211211111111111111111111", "positions_angstrom": [[9.298, 0.52, 12.712], [4.355, 4.442, 10.916], [5.383, 6.76, 9.497], [1.159, 3.825, 5.904], [6.919, 7.622, 5.92], [6.469, 1.469, 6.141], [10.479, 3.563, 12.535], [9.09, 0.818, 11.177], [0.798, 10.006, 14.872], [6.014, 10.131, 9.663], [3.277, 4.582, 12.117], [8.874, 3.632, 6.23], [10.361, 4.846, 8.405], [1.801, 0.897, 12.449], [3.841, 4.795, 5.708], [1.033, 4.197, 7.491], [7.846, 0.888, 6.819], [7.494, 9.772, 9.222], [4.536, 9.648, 9.884], [4.77, 3.497, 5.309], [6.905, 5.404, 11.579], [10.401, 0.892, 10.243], [2.597, 8.309, 15.571], [8.081, 8.376, 6.804], [1.217, 0.791, 8.141], [10.231, 5.63, 14.428], [1.856, 8.238, 7.322], [3.658, 7.139, 15.924], [0.722, 10.35, 9.365], [8.982, 2.022, 6.523], [10.392, 9.069, 8.774], [5.87, 4.161, 11.386], [8.33, 9.978, 10.585], [4.24, 5.724, 9.962], [2.26, 1.358, 7.038], [3.602, 4.779, 7.307], [3.718, 9.927, 8.531], [9.454, 3.725, 11.269], [2.317, 4.683, 5.116], [8.43, 4.931, 11.648], [2.468, 10.106, 11.788], [7.567, 8.204, 8.363], [1.594, 2.268, 5.889], [10.159, 4.002, 5.278], [4.715, 6.122, 5.386], [6.066, 3.047, 6.192], [6.741, 6.405, 10.305], [4.654, 8.066, 10.055], [0.318, 7.854, 7.797], [0.245, 6.421, 8.571], [1.71, 9.606, 10.431], [8.157, 9.908, 6.262], [2.428, 9.006, 12.989], [4.162, 3.597, 8.25], [8.572, 2.372, 11.03], [6.002, 6.119, 14.464], [7.372, 3.883, 5.668], [3.384, 2.216, 7.85], [7.768, 0.681, 8.404], [3.17, 9.232, 7.155], [5.41, 7.195, 6.396], [3.948, 3.332, 9.838], [10.255, 4.192, 9.898], [2.331, 9.588, 14.56], [5.585, 6.609, 7.911], [2.811, 0.039, 6.262], [3.98, 10.345, 11.227], [9.612, 7.793, 6.676], [8.996, 4.578, 7.552], [4.389, 8.449, 6.464], [5.712, 3.369, 7.764], [4.341, 7.298, 17.407], [4.292, 0.32, 23.126], [3.556, 10.606, 14.814], [5.764, 0.321, 21.741], [2.591, 0.386, 19.442], [2.999, 9.077, 23.498], [8.284, 7.319, 21.547], [7.398, 6.633, 15.142], [6.987, 9.242, 19.898], [0.831, 5.172, 18.26], [8.287, 3.82, 21.548], [4.976, 2.381, 15.753], [4.292, 3.82, 23.129], [6.876, 5.573, 22.033], [8.2, 2.443, 17.555], [9.371, 0.315, 14.655], [5.759, 7.321, 21.739], [0.193, 2.07, 23.549], [0.192, 9.072, 23.552], [5.454, 0.437, 15.452], [9.581, 6.375, 18.072], [7.999, 3.689, 19.267], [2.029, 3.486, 14.718], [1.924, 5.323, 19.918], [3.038, 0.321, 21.54], [5.44, 9.069, 23.554], [1.765, 9.043, 19.942], [9.544, 3.82, 23.129], [10.166, 2.031, 15.165], [1.625, 5.575, 22.027], [1.223, 0.378, 17.892], [2.964, 5.707, 15.847], [8.714, 10.043, 16.519], [1.629, 2.072, 22.026], [0.508, 7.324, 21.736], [2.338, 3.762, 17.739], [6.879, 2.07, 22.034], [6.324, 9.206, 14.98], [8.412, 3.986, 14.916], [5.805, 5.91, 18.22], [3.595, 3.868, 16.096], [5.764, 3.821, 21.742], [4.164, 9.476, 19.244], [1.628, 9.073, 22.024], [0.513, 0.322, 21.735], [0.19, 5.572, 23.552], [5.437, 5.572, 23.555], [5.901, 0.172, 17.321], [3.431, 3.691, 19.457], [9.542, 7.321, 23.129], [8.29, 0.314, 21.548], [9.593, 7.591, 16.197], [7.293, 1.33, 14.946], [4.834, 4.16, 17.824], [5.83, 10.795, 19.252], [3.036, 3.823, 21.545], [9.547, 0.318, 23.128], [8.25, 5.573, 23.502], [8.253, 2.073, 23.504], [8.95, 5.626, 16.137], [2.996, 5.577, 23.498], [1.694, 7.074, 18.049], [6.918, 2.04, 19.892], [6.877, 9.071, 22.032], [3.032, 7.33, 21.543], [0.511, 3.823, 21.736], [3.0, 2.074, 23.497], [4.289, 7.323, 23.127], [5.44, 2.07, 23.555], [3.161, 7.556, 19.346], [4.378, 5.905, 19.624], [8.25, 9.07, 23.505], [7.012, 3.096, 15.942], [8.824, 8.759, 14.248], [7.406, 4.745, 17.364], [1.877, 2.22, 19.948], [10.184, 7.596, 13.186], [6.348, 6.154, 12.882], [4.236, 1.701, 19.246], [7.702, 8.532, 16.006], [4.788, 7.148, 14.746], [9.906, 4.088, 19.198], [0.637, 8.869, 17.262], [7.02, 5.428, 19.811], [5.588, 4.7, 15.142], [7.009, 7.574, 17.509], [2.516, 2.705, 12.34], [10.032, 1.532, 17.754], [8.477, 7.698, 19.372], [1.62, 6.249, 12.106], [0.039, 4.364, 16.506], [10.653, 3.757, 14.562]]}, "run_times": ["melt and quench of 2 cells with the learned potential PET-MAD, 64 runs (163 atoms): 2,090 to 4,747 s each on 4 vCPUs (AMD EPYC, Intel Xeon).", "r²SCAN relaxation, 121 runs (163 atoms): 178 to 1,068 s each on 16 vCPUs (AMD EPYC, Intel Xeon).", "HSE06 single point, 3 runs (163 atoms): 569 to 988 s each on 16 vCPUs (AMD EPYC, Intel Xeon)."]}